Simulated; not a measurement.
{"formula": "CaPtInSn", "space_group": "Amm2", "property": "Bader charges", "method": {"name": "r²SCAN, with Bader's analysis of the density", "program": "our DFT code", "known_error": "In our tests on over 100 crystals, our DFT code's and VASP's mean charges of an element differed by 0.01 e in the median, and by about 0.3 e at most, in perchlorates, where our DFT code's match a calculation with all the electrons."}, "notes": ["A Bader charge is not an oxidation state: in a salt it's usually smaller, and in an alloy it also counts how the atoms share the space.", "Our own script averages the atoms' charges, and gives any maximum of the density on a bond between two like atoms of a non-metal or metalloid to those atoms.", "Electrons between the atoms, as in an electride, count as an atom's unless the density has a maximum there.", "The values leave out spin–orbit coupling."], "structure": {"cell": {"a": 7.6, "b": 4.411, "c": 10.807}, "sites": [["Ca", "2a", 0, 0, 0], ["Ca", "2b", 0.5, 0, 0.1395], ["Pt", "2a", 0, 0, 0.2806], ["Pt", "2b", 0.5, 0, 0.8571], ["In", "4c", 0.2997, 0, 0.4297], ["Sn", "4c", 0.2023, 0, 0.7125]], "relaxed_in": "r²SCAN", "starting_structure": "a calculated one from the Open Quantum Materials Database"}, "values": {"mean_charges_e": {"Ca": 1.39, "Pt": -1.57, "In": 0.16, "Sn": 0.01}, "mean_basin_volumes_Å3": {"Ca": 14.2, "Pt": 27.4, "In": 23.3, "Sn": 25.7}}, "ground_state": {"method": "r²SCAN", "program": "our DFT code", "energy_above_hull_meV_per_atom": 0, "magnetic_order": "none"}, "run_times": {"this_property": ["Our DFT code, r²SCAN single point with Bader charges (8 atoms, 540 k-points): 43 s on 4 vCPUs (AMD EPYC)."]}}